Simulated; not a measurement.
{"formula": "Bi6IrO12", "space_group": "R-3", "property": "surface energy and band edges", "of": {"face": "(0 0 0 1)", "termination": "3 O, with 3 O at 0.55 Å and Bi6Ir at 1.07 Å beneath it as cut"}, "method": {"name": "r²SCAN on a slab", "program": "dft"}, "notes": ["The cut breaks 13.0 Bi–O (2.23 to 2.54 Å) bonds per nm², for the two new faces together.", "The slab is bare and stoichiometric. A learned potential (PET-OMat) chose its cut and starting positions, from which r²SCAN relaxed it.", "The values leave out spin–orbit coupling.", "The remaining notes are on the crystal's structure and ground state.", "With spin–orbit coupling a gap in r²SCAN is usually too narrow, so it needn't be nearer the real one than the gap without.", "The magnetic orders were compared without spin–orbit coupling, which is strong on Ir, and can change which is lowest.", "r²SCAN can choose the wrong magnetic order, or give one to a crystal that really has none."], "caution": "Some of these results are doubtful; see the notes after them.", "values": {"surface_energy_J_per_m2": null, "ionisation_energy_eV": null, "electron_affinity_eV": null}, "structure": {"cell": {"a": 10.344, "c": 9.329}, "sites": [["Bi", "18f", 0.0484, 0.2416, 0.6583], ["Ir", "3a", 0, 0, 0], ["O", "18f", 0.0399, 0.2027, 0.3888], ["O", "18f", 0.0452, 0.1748, 0.8856]], "relaxed_in": "r²SCAN", "starting_structure": "a calculated one from the Alexandria database", "slab": {"atoms": 76, "thickness_A": 12.4, "surface_cell": {"a": 10.34, "b": 10.34, "gamma": 60.0}}}, "ground_state": {"method": "r²SCAN", "program": "dft", "energy_above_hull_meV_per_atom": 17, "magnetic_order": "antiferromagnetic"}, "notes_on_the_results": {"notes": ["More than 3.5 Å below the face, neighbouring atoms move 0.9 Å against each other as the slab relaxes, so it may no longer be a piece of this crystal. So its figures are unreliable, and none is given as a value.", "The remaining notes are on the crystal's structure and ground state.", "The ground state's band edges weren't searched for again with spin–orbit coupling, so its gap with that may be too wide.", "Without a U, the gap in r²SCAN of a compound with moments on an open d shell can be several times too narrow."], "on_the_method": {"known_error": "None applies, since it gives no value."}}, "run_times": {"this_property": ["The learned potential PET-OMat, first guess at the structure, which DFT may not use (38 atoms): 10 s on 4 vCPUs (AMD EPYC).", "The learned potential PET-OMat, screening and relaxations of candidate slabs, 4 runs: from 79 s (at most 96 atoms, 1 face) to 14 min (at most 200 atoms, 9 faces) on 16 vCPUs, summing to 22 min.", "r²SCAN relaxation in a fixed cell, 7 runs (spin-polarised, cell with vacuum): from 2.4 min (76 atoms, 9 k-points, 8 steps) to 8.1 min (114 atoms, 9 k-points, 7 steps) on 16 vCPUs (AMD EPYC), summing to 32 min.", "r²SCAN single point, 10 runs (spin-polarised): from 16 s (38 atoms, 54 k-points) to 5.1 min (114 atoms, 12 k-points, cell with vacuum) on 16 vCPUs (AMD EPYC), summing to 20 min.", "r²SCAN single point with band energies, 4 runs (spin-polarised): from 10 s (38 atoms, 3×3×3 k-mesh, bands at 1 k-point) to 9.8 min (152 atoms, 12 k-points, bands at 17 k-points, cell with vacuum) on 16 vCPUs (AMD EPYC), summing to 19 min.", "HSE06 single point with band energies (38 atoms, 3×3×3 k-mesh, bands at 3 k-points, spin-polarised): 98 s on 32 vCPUs (AMD EPYC).", "HSE06 single point, 2 runs (4 k-points, spin-polarised, cell with vacuum): 7.6 min (76 atoms) and 15 min (114 atoms) on 16 vCPUs (AMD EPYC).", "Together these used 31 vCPU-hours.", "These runs were for 3 cuts of its faces together."]}}